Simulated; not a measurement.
{"material": "amorphous Si₆₅Sr₃₅ oxynitride with 59% N", "family": "silicate glasses and oxynitrides", "design": {"base": "Si", "second": "Sr", "second_percent": 35, "third": null, "third_percent": 0, "fourth": null, "fourth_percent": 0, "nitrogen": 59}, "nominal_atomic_percent": {"N": 33.06, "O": 22.97, "Si": 28.58, "Sr": 15.39}, "method": "One cell of this glass, which learned potentials quenched from the melt and DFT then relaxed. One cell's values scatter about the glass's. Springs kept the hot anions from pairing. So fast a quench leaves more disorder than a real glass has, and the composition may really crystallise or unmix. VASP then calculated the cells in r²SCAN+rVV10 at one k-point, without spin. A cell counts as relaxed if no force is over 0.15 eV/Å. A learned potential proposes how the ions follow a strain or a field, and directions in which it slides are pinned. That can leave one cell's modulus a fifth too high. The moduli are Voigt's averages, an upper bound. Neighbours are counted within 1.32 times the cation's usual distance to its three nearest anions, and their means are over the cations. The mean bond length averages each kind of bond's median. The formation energy is from the elements' crystals and molecules, whose runs had their own cutoff and k-meshes, with no correction. The electrons' responses are plain r²SCAN's. The spectrum is of independent electrons on a finer mesh, with the empty bands raised by HSE06's shift. Tauc's line is fitted where α is 30,000 to 200,000 per cm, and no gap is given where it ends well below the cells' lowest transitions. The index is at 633 nm, from ε∞ in a finite field, with that spectrum's dispersion.", "check_against_measurements": {"summary": "Against measurements on dense films and bulk glasses of oxides and oxynitrides, this method's mean error, and its root-mean-square error in a change, were: density 1% low and 5% (45 cases); Young's modulus 18% low and 21% (29 cases); index 1% high and 3% (34 cases); dielectric constant κ 3% low and 37% (76 cases); Tauc gap 13% low and 23% (31 cases, and 1 with no value). Over amorphous materials of all sorts, they were 1% high and 2% for 50 bond lengths, and 1% high and 13% for 53 coordination numbers. No formation energy or thermal conductivity was compared.", "properties": {"density": {"bar": "met", "least_change_taken_as_resolved": "12%"}, "Young's modulus": {"bar": "missed, with an error in a change of 21% (23% among films), against a bar of 11% and 64% for predicting no change", "least_change_taken_as_resolved": "26%"}, "refractive index": {"bar": "missed, with an error in a change of 4.1% among films, against a bar of 3.5% and 19% for predicting no change", "least_change_taken_as_resolved": "7%"}, "dielectric constant κ": {"bar": "missed, with an error in a change of 37% (45% among films), against a bar of 15% and 90% for predicting no change", "least_change_taken_as_resolved": "45%"}, "Tauc gap": {"bar": "missed, with an error in a change of 23%, against a bar of 9% and 39% for predicting no change", "least_change_taken_as_resolved": "26%"}, "mean bond length": {"bar": "missed, with an error in a change of 2.7% among films, against a bar of 2% and 22% for predicting no change", "least_change_taken_as_resolved": "4%"}, "mean coordination number": {"bar": "missed, with an error in a change of 13% (15% among films), against a bar of 10% and 69% for predicting no change", "least_change_taken_as_resolved": "17%"}}}, "atoms_in_the_cell": {"N": 34, "O": 23, "Si": 29, "Sr": 16}, "density_g_per_cm3": 3.589, "youngs_modulus_gpa": 105.718, "mean_coordination": 4.933, "mean_bond_length_angstrom": 2.168, "formation_energy_ev_per_atom": -1.978, "static_dielectric_constant": 11.18, "refractive_index": 1.883, "tauc_gap_ev": 4.27, "bulk_modulus_gpa": 75.135, "shear_modulus_gpa": 41.77, "electronic_dielectric_constant": 3.441, "hse06_gap_between_levels_at_gamma_ev": 3.482, "failures": [], "structure_from_the_learned_potential": {"cubic_cell_side_angstrom": 11.219, "positions_angstrom": {"N": [[2.081, 3.188, 9.537], [6.805, 2.576, 0.358], [9.47, 9.379, 3.742], [6.912, 8.387, 2.996], [8.559, 4.974, 0.69], [2.098, 7.557, 8.057], [2.884, 11.137, 5.295], [2.587, 10.266, 7.806], [8.352, 0.071, 1.928], [10.453, 3.159, 8.376], [0.522, 6.433, 5.673], [7.101, 10.927, 4.388], [11.189, 4.748, 10.418], [5.412, 4.585, 10.069], [7.508, 3.39, 2.972], [0.537, 9.467, 9.475], [9.226, 7.72, 1.382], [3.97, 2.582, 0.522], [6.996, 8.537, 5.895], [1.524, 4.496, 7.524], [4.789, 9.43, 4.143], [3.317, 8.676, 9.965], [2.626, 8.109, 5.452], [0.106, 8.924, 6.597], [4.241, 4.009, 7.411], [1.912, 1.417, 3.125], [9.472, 2.696, 0.95], [10.913, 5.363, 1.664], [7.623, 8.555, 8.698], [5.835, 5.679, 2.791], [1.202, 7.293, 11.155], [5.377, 2.169, 9.247], [2.359, 4.86, 0.78], [6.778, 4.847, 5.264]], "O": [[4.822, 0.509, 7.153], [6.292, 7.354, 0.522], [9.015, 5.144, 6.992], [8.844, 2.688, 6.124], [4.864, 8.283, 7.608], [6.617, 6.352, 7.494], [2.58, 9.472, 3.134], [9.586, 0.734, 4.431], [4.719, 10.336, 1.471], [11.164, 0.101, 7.481], [1.654, 11.065, 0.713], [11.053, 3.869, 5.668], [2.357, 4.736, 4.782], [4.296, 7.73, 2.091], [1.212, 2.401, 0.649], [5.68, 10.768, 9.579], [10.882, 0.723, 1.951], [7.269, 0.817, 7.827], [4.487, 1.898, 4.089], [9.605, 0.37, 10.754], [2.533, 1.824, 7.245], [8.657, 5.841, 3.346], [6.934, 3.871, 7.864]], "Si": [[7.362, 5.048, 6.779], [9.496, 0.935, 1.052], [7.854, 3.44, 1.307], [8.615, 10.949, 3.624], [5.938, 7.197, 2.103], [0.579, 4.021, 8.942], [5.4, 3.777, 8.572], [2.503, 3.31, 0.035], [2.78, 3.369, 7.9], [9.878, 3.624, 6.852], [10.157, 4.219, 0.483], [1.294, 7.708, 6.489], [3.424, 8.727, 8.279], [3.134, 1.092, 4.106], [6.47, 9.349, 4.519], [5.803, 0.694, 8.493], [5.356, 3.008, 10.831], [1.24, 1.082, 1.632], [3.223, 9.466, 4.765], [1.136, 4.894, 5.887], [9.308, 6.094, 1.812], [7.125, 4.934, 3.624], [4.15, 9.309, 2.534], [0.932, 5.707, 0.356], [6.592, 8.118, 7.483], [8.555, 8.518, 2.669], [0.704, 9.92, 7.846], [3.207, 0.36, 6.958], [1.648, 8.174, 9.753]], "Sr": [[7.504, 6.252, 9.94], [9.413, 7.305, 5.66], [11.036, 9.403, 0.584], [6.035, 1.017, 2.257], [4.413, 6.144, 6.056], [8.735, 10.359, 7.047], [0.464, 1.011, 9.587], [9.95, 2.918, 3.742], [6.63, 2.04, 5.632], [4.02, 6.523, 10.937], [3.842, 3.962, 2.801], [3.613, 11.04, 10.655], [0.289, 10.749, 4.785], [1.69, 6.795, 3.406], [8.282, 2.263, 9.438], [7.18, 9.582, 10.903]]}}, "structure_relaxed_by_dft": {"cubic_cell_side_angstrom": 11.23, "positions_angstrom": {"N": [[2.08, 3.176, 9.54], [6.807, 2.569, 0.364], [9.478, 9.382, 3.754], [6.919, 8.404, 2.997], [8.562, 4.97, 0.7], [2.106, 7.569, 8.068], [2.896, 11.15, 5.3], [2.592, 10.284, 7.826], [8.362, 0.079, 1.945], [10.445, 3.169, 8.378], [0.53, 6.448, 5.688], [7.111, 10.941, 4.402], [11.202, 4.734, 10.426], [5.425, 4.585, 10.082], [7.519, 3.393, 2.976], [0.545, 9.475, 9.49], [9.245, 7.726, 1.395], [3.973, 2.572, 0.517], [6.997, 8.547, 5.896], [1.521, 4.495, 7.532], [4.794, 9.451, 4.138], [3.321, 8.675, 9.977], [2.634, 8.127, 5.462], [0.122, 8.947, 6.612], [4.252, 4.023, 7.415], [1.88, 1.441, 3.159], [9.475, 2.689, 0.94], [10.922, 5.367, 1.653], [7.63, 8.554, 8.704], [5.848, 5.691, 2.796], [1.194, 7.286, 11.155], [5.39, 2.176, 9.251], [2.365, 4.857, 0.766], [6.77, 4.849, 5.263]], "O": [[4.832, 0.499, 7.161], [6.312, 7.356, 0.523], [9.024, 5.156, 6.981], [8.841, 2.704, 6.108], [4.87, 8.299, 7.608], [6.622, 6.364, 7.484], [2.581, 9.474, 3.135], [9.604, 0.723, 4.451], [4.728, 10.337, 1.461], [11.178, 0.118, 7.512], [1.666, 11.079, 0.74], [11.057, 3.887, 5.669], [2.36, 4.744, 4.79], [4.306, 7.733, 2.097], [1.212, 2.4, 0.652], [5.689, 10.791, 9.602], [10.891, 0.722, 1.95], [7.277, 0.819, 7.831], [4.484, 1.909, 4.086], [9.6, 0.359, 10.767], [2.553, 1.835, 7.228], [8.661, 5.849, 3.349], [6.948, 3.888, 7.874]], "Si": [[7.369, 5.052, 6.773], [9.5, 0.934, 1.058], [7.858, 3.436, 1.309], [8.625, 10.958, 3.636], [5.954, 7.209, 2.109], [0.574, 4.012, 8.944], [5.408, 3.786, 8.578], [2.508, 3.305, 0.029], [2.788, 3.374, 7.904], [9.88, 3.631, 6.853], [10.165, 4.214, 0.481], [1.306, 7.725, 6.501], [3.429, 8.736, 8.291], [3.12, 1.115, 4.122], [6.475, 9.365, 4.52], [5.808, 0.698, 8.501], [5.36, 3.006, 10.842], [1.241, 1.091, 1.652], [3.232, 9.483, 4.769], [1.135, 4.905, 5.899], [9.318, 6.097, 1.811], [7.134, 4.937, 3.626], [4.156, 9.316, 2.533], [0.933, 5.697, 0.349], [6.592, 8.127, 7.482], [8.566, 8.514, 2.684], [0.713, 9.945, 7.864], [3.211, 0.359, 6.963], [1.65, 8.172, 9.763]], "Sr": [[7.526, 6.247, 9.934], [9.441, 7.328, 5.689], [11.053, 9.415, 0.586], [6.037, 1.01, 2.263], [4.433, 6.15, 6.028], [8.747, 10.378, 7.047], [0.45, 1.011, 9.629], [9.961, 2.905, 3.759], [6.627, 2.032, 5.636], [4.031, 6.534, 10.966], [3.86, 3.982, 2.798], [3.608, 11.043, 10.667], [0.296, 10.748, 4.773], [1.674, 6.821, 3.407], [8.277, 2.256, 9.457], [7.192, 9.591, 10.909]]}}, "run_times": ["melt and quench on the learned potential PET-MAD-S 1.6 (with VASP's single points, to correct its pressure), 6 runs (98 to 103 atoms): 5,401 to 7,709 s each on 4 vCPUs (AMD EPYC).", "r²SCAN+rVV10 relaxation in VASP, 6 runs (98 to 103 atoms): 229 to 1,197 s each on 16 vCPUs (AMD EPYC, Intel Xeon).", "r²SCAN response to a field in VASP, 4 runs (98 to 102 atoms): 790 to 1,811 s each on 16 vCPUs (AMD EPYC, Intel Xeon).", "r²SCAN+rVV10 force constants in VASP, 4 runs (98 to 102 atoms): 509 to 974 s each on 16 vCPUs (AMD EPYC, Intel Xeon).", "r²SCAN+rVV10 elastic constants in VASP, 6 runs (98 to 103 atoms): 538 to 1,644 s each on 16 vCPUs (AMD EPYC, Intel Xeon).", "HSE06 levels in VASP, 4 runs (98 to 102 atoms): 187 to 261 s each on 16 vCPUs (AMD EPYC).", "r²SCAN optical spectrum in VASP, 4 runs (98 to 102 atoms): 465 to 752 s each on 16 vCPUs (AMD EPYC, Intel Xeon)."]}